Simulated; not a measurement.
{"formula": "Rh3Ga5", "space_group": "P-1", "property": "surface energy and work function", "of": {"face": "(0 1 -1)", "termination": "half a plane of Ga, with 2 Ga at 0.71 Å and Rh at 1.21 Å beneath it as cut"}, "method": {"name": "r²SCAN on a slab", "program": "dft", "known_error": "In our r²SCAN tests, work functions were 0.2 eV too low on average and up to 0.7 (37 faces of 16 crystals), and five elements' mean surface energies within 21% of measurement; compounds' are untested."}, "notes": ["The surface stress is rough: in our test on one face of a metal, it went from 0.8 to 1.9 N/m with the mesh and the thickness.", "The cut leaves half of one plane on each side, and a face that ends in a whole plane can have very different values.", "The cut breaks 34.7 Ga–Ga (2.55 to 3.29 Å), 23.1 Rh–Ga (2.44 to 2.78 Å) and 2.3 Rh–Rh (3.02 Å) bonds per nm², for the two new faces together.", "The slab is bare and stoichiometric. A learned potential (PET-OMat) chose its cut and starting positions, from which r²SCAN relaxed it, with its middle held. A reconstruction may have been missed, and no other thickness was tried."], "caution": "The crystal's structure or ground state is in some doubt; see the notes after the results.", "values": {"surface_energy_J_per_m2": 1.43, "work_function_eV": 4.53, "tensile_surface_stress_averaged_over_directions_N_per_m": 2.2, "outer_atoms_move_out_from_slab_middle_A": {"Ga": -0.38}}, "structure": {"cell": {"a": 4.967, "b": 6.655, "c": 7.898, "alpha": 100.95, "beta": 104.69, "gamma": 101.42}, "sites": [["Rh", "2i", 0.0452, 0.3042, 0.4224], ["Rh", "2i", 0.1355, 0.3271, 0.0499], ["Rh", "2i", 0.3486, 0.0136, 0.2244], ["Ga", "2i", 0.0503, 0.6402, 0.2727], ["Ga", "2i", 0.1809, 0.9737, 0.8726], ["Ga", "2i", 0.273, 0.0392, 0.5355], ["Ga", "2i", 0.4149, 0.6781, 0.0478], ["Ga", "2i", 0.4595, 0.5948, 0.6524]], "relaxed_in": "r²SCAN", "starting_structure": "a calculated one from the Materials Project", "slab": {"atoms": 32, "thickness_A": 11.1, "surface_cell": {"a": 4.97, "b": 8.85, "gamma": 100.7}}}, "ground_state": {"method": "r²SCAN", "program": "dft", "energy_above_hull_meV_per_atom": 0, "magnetic_order": "none"}, "notes_on_the_results": {"notes": ["The remaining notes are on the crystal's structure and ground state.", "Learned potentials relaxed some other structures of this formula and put them higher, and DFT didn't calculate them, so one may still be lower."]}, "run_times": {"this_property": ["The learned potential PET-OMat, first guess at the structure, which DFT may not use (16 atoms): 11 s on 4 vCPUs (AMD EPYC).", "The learned potential PET-OMat, screening and relaxations of candidate slabs, 4 runs (at most 112 atoms): from 59 s (1 face) to 4.4 min (14 faces) on 16 vCPUs (AMD EPYC), summing to 7.7 min.", "r²SCAN relaxation in a fixed cell, 5 runs (cell with vacuum): from 43 s (32 atoms, 40 k-points, 6 steps) to 3.5 min (64 atoms, 24 k-points, 5 steps) on 16 vCPUs (AMD EPYC), summing to 7.4 min.", "r²SCAN single point, 9 runs: from 45 s (16 atoms, 924 k-points) to 4.2 min (64 atoms, 54 k-points, cell with vacuum) on 16 vCPUs (AMD EPYC), summing to 14 min.", "Together these used 7.7 vCPU-hours.", "These runs were for 5 cuts of its faces together."]}}